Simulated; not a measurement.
{"formula": "La4Ag3Au", "space_group": "Pmm2", "property": "plasma frequency and Fermi velocity", "method": {"name": "r²SCAN", "program": "The DFT code and BoltzTraP2 26.3.1", "known_error": "In our tests on 28 metals, its plasma frequencies missed the measured ones by 13% in the median and were mostly too high, most of all in the magnets Fe and FeSn, at 1.7 and 2.6 times the measured."}, "notes": ["BoltzTraP2 interpolated the bands from 1040 irreducible k-points. The sums over the Fermi surface are at 300 K, without spin–orbit coupling. The plasma frequency is Drude's, unscreened. All electrons are taken to have one mean free path λ, which isn't calculated. Correlations that make electrons heavier are left out."], "caution": "The crystal's structure or ground state is in some doubt; see the notes after the results.", "values": {"plasma_frequency_eV": 3.15, "rms_fermi_velocity_1e5_m_per_s": 4.0, "resistivity_times_mean_free_path_1e-16_ohm_m2": 20.9, "lowest_plasma_frequency_eV": 3.05, "highest_plasma_frequency_eV": 3.3, "resistivity_times_mean_free_path_along_best_axis_1e-16_ohm_m2": 19.2, "resistivity_times_mean_free_path_along_worst_axis_1e-16_ohm_m2": 21.9}, "structure": {"cell": {"a": 4.006, "b": 4.901, "c": 11.605}, "sites": [["La", "1a", 0, 0, 0], ["La", "1b", 0, 0.5, 0.2687], ["La", "1c", 0.5, 0, 0.4984], ["La", "1d", 0.5, 0.5, 0.7773], ["Ag", "1a", 0, 0, 0.7147], ["Ag", "1b", 0, 0.5, 0.5591], ["Ag", "1c", 0.5, 0, 0.2162], ["Au", "1d", 0.5, 0.5, 0.0536]], "relaxed_in": "r²SCAN", "starting_structure": "a calculated one from the Alexandria database"}, "ground_state": {"method": "r²SCAN", "program": "dft", "energy_above_hull_meV_per_atom": 9, "magnetic_order": "none"}, "notes_on_the_results": {"notes": ["The plasma frequency is 3.30 eV along a, 3.10 along c and 3.05 along b, with a root mean square of 3.15. On their own k-mesh, these sums have 0.68 states per eV and atom at the Fermi level.", "The resistivity times λ is 19.2 × 10⁻¹⁶ Ω m² along a, 21.9 along c and 21.9 along b, with a harmonic mean of 20.9.", "The remaining notes are on the crystal's structure and ground state.", "Another structure of this formula, one from OQMD in space group Pm, lies 9 meV per atom below the crystal."]}, "run_times": {"this_property": ["r²SCAN single point with band energies (8 atoms, 210 k-points, bands at 70 k-points): 76 s on 4 vCPUs (Intel Xeon).", "r²SCAN single point with band energies, 6 runs (8 atoms, 210 k-points): from 27 s (bands at 165 k-points) to 52 s (bands at 320 k-points) on 16 vCPUs, summing to 3.8 min.", "BoltzTraP2, band interpolation and Boltzmann transport, 4 runs (8 atoms, 8 bands): from 3 s (70 irreducible k-points) to 8 s (1,040 irreducible k-points) on 4 vCPUs (AMD EPYC), summing to 18 s.", "Together these used 67 vCPU-minutes."]}}